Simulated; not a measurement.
{"formula": "Ag3BiF7", "space_group": "Cm", "property": "refractive index and optical absorption", "method": {"name": "r²SCAN by independent particles, moved to HSE06's gap, without excitons, local fields, phonons or spin–orbit coupling", "program": "dft", "known_error": "We have no test on magnets, and in our tests on 54 other crystals with direct gaps over 1.2 eV, it missed the refractive index measured below the gap by 3% on average."}, "notes": ["In a magnet one shift for all transitions is crude, and those within an ion's own shell, which colour many such crystals, are missing. If p, d or f levels of Bi form a band edge, spin–orbit coupling mixes them, which can brighten a weak or forbidden transition, though not one that parity forbids, and can shrink the spread between polarisations.", "The onsets share the error of HSE06's gap. We have no test on such magnets, and in our tests on 44 magnetic insulators of 3d metals HSE06 missed the measured gap by 0.7 eV on average.", "The remaining notes are on the crystal's structure and ground state.", "r²SCAN can choose the wrong magnetic order, or give one to a crystal that really has none."], "caution": "Some of these results are doubtful; see the notes after them.", "values": {"refractive_index_at_long_wavelengths": 2.56, "electronic_permittivity": 7.27, "refractive_index_at_589_nm": 1.38, "refractive_index_at_589_nm_by_polarisation": {"along b": 0.76, "at 3° from c": 1.61, "nearly perpendicular to the bc plane": 1.77}, "birefringence_at_long_wavelengths": 1.91, "birefringence_at_589_nm": 1.002, "abbe_number": null, "onset_of_direct_absorption_at_1_per_μm_eV": 0.78, "onset_above_band_gap_eV": 0.01, "onset_of_direct_absorption_at_10_per_μm_eV": 0.79, "direct_absorption_at_589_nm_per_μm": 6.1, "efficiency_of_an_ideal_solar_cell_0.5_μm_thick_by_direct_absorption_percent": 24.0}, "structure": {"cell": {"a": 7.962, "b": 7.844, "c": 6.838, "beta": 126.21}, "sites": [["Ag", "2a", 0, 0, 0], ["Ag", "4b", 0.0131, 0.2405, 0.5023], ["Bi", "2a", 0.5306, 0, 0.9719], ["F", "2a", 0.2182, 0, 0.8634], ["F", "2a", 0.5811, 0, 0.6328], ["F", "2a", 0.9181, 0, 0.2888], ["F", "4b", 0.0873, 0.2947, 0.2296], ["F", "4b", 0.4001, 0.2482, 0.7408]], "relaxed_in": "r²SCAN", "starting_structure": "a calculated one from the Alexandria database"}, "ground_state": {"method": "r²SCAN", "program": "dft", "energy_above_hull_meV_per_atom": 39, "magnetic_order": "antiferromagnetic", "kind_of_order_is_decided_in_this_method": false}, "notes_on_the_results": {"notes": ["Every transition is moved up by 0.39 eV, which makes the least direct gap 0.78 eV, as in HSE06. That is also its band gap, to within 0.02 eV.", "The transition across r²SCAN's least direct gap is weak: its Kane energy 2|p|²/m is 0.09 eV, as a mean over polarisations. No transition at that point up to 3.0 eV higher has a mean Kane energy of 1 eV. But absorption is strong just above that gap, so the transition across the least direct gap doesn't describe the edge.", "Some polarisation reaches 1 per μm at 0.78 eV, and at 0.99 eV all of them do, a spread of 0.21 eV. The first polarisation lies along b and the last nearly perpendicular to the bc plane, 90° apart.", "Up to 8 eV, the mean ε₂, smoothed, has peaks of 16 at 0.8 eV, 2.1 at 6.1 eV and 2.3 at 7.4 eV.", "Light of 589 nm lies above the direct gap, so the index there is the real part of a complex one, which we haven't tested and which can change fast with the wavelength. The mean index rises by 0.0925 from 656 to 486 nm, for an Abbe number of 4.2, which doesn't count, since the crystal absorbs at or near those wavelengths.", "The mean indices, the absorption, its onsets and the efficiency are from n and k averaged over the three principal polarisations, whose permittivities are the eigenvalues of the complex tensor. The electronic permittivity is the mean of those eigenvalues in the static limit, and so needn't be the mean index squared. At 589 nm the three polarisations have indices of 0.76, 1.62 and 1.76, and coefficients 4πk/λ of 15, 1.9 and 1.3 per μm. The onsets that are given for single polarisations are for linear ones, which needn't be these. Where the polarisations differ much, a real film or powder can be far from their mean, depending on its grains' size and orientation. Strong transitions at lower photon energies push at least one polarisation's ε₁ near or below zero there. Local fields and those transitions' lifetimes would move and weaken that resonance, so the values at this wavelength are only rough.", "Sunlight (AM1.5G) offers 56.2 mA/cm² above the band gap of 0.77 eV, of which a film 500 nm thick on a mirror, with no reflection at its front, absorbs 53.3. With only the radiative loss of a perfect absorber with that gap, a film's efficiency would be 24.0%.", "Where absorption is strong near so narrow a direct gap, a small error in that gap changes the index greatly, even at long wavelengths. So the index, the permittivity and any birefringence may be far off.", "The remaining notes are on the crystal's structure and ground state.", "The magnetic order is undecided, since the lowest states are too close to rank with confidence.", "The gap depends on the order: in r²SCAN and on the same k-points, another state, with a net moment of 1.0 μB per formula unit, has a gap that is 0.18 eV narrower.", "Without a U, the gap in r²SCAN of a compound with moments on an open d shell can be several times too narrow."]}, "run_times": {"this_property": ["HSE06 single point with band energies (22 atoms, 18 k-points, bands at 8 k-points, spin-polarised): 2.2 min on 16 vCPUs (AMD EPYC).", "PBEsol+U single point, 2 runs (22 atoms, 8 k-points, spin-polarised): 9 to 13 s each on 4 vCPUs (AMD EPYC).", "PBEsol+U search for the lowest filling of the orbitals (22 atoms, 8 k-points, spin-polarised, light settings): 25 s on 4 vCPUs (AMD EPYC).", "HSE06 single point with band energies (22 atoms, 18 k-points, bands at 8 k-points, spin-polarised): 6.4 min on 16 vCPUs (AMD EPYC).", "r²SCAN single point with independent-particle optics, 2 runs (22 atoms, 120 k-points, spin-polarised): 81 s (1 k-point for the optics, 26 empty bands) and 17 min (72 empty bands) on 16 vCPUs (AMD EPYC).", "Together these used 7.4 vCPU-hours."]}}